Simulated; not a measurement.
{"series": "GaN with n Lu on cation sites, in a cell of 48 formula units, stress-free", "what_changes": "the number n", "about": "These values are gathered from the members' own records, and the series may have further members that aren't given here. A pair of members is compared in the methods that have both. The methods disagree on it if two put it in opposite orders, each by more than any stated margin, and it's otherwise too close to tell if one is within that margin. Signs are counted likewise. A percentage is null where the mean size is within the margin. Agreement between methods doesn't show that they're right.", "quantities": [{"quantity": "the rock salt phase's energy over the wurtzite phase's, in meV per formula unit", "methods_and_checks": ["DFT, from structures that the learned potential PET-MAD proposed. Each semilocal functional has its own relaxations, and any other method is a single point on those of r²SCAN+rVV10. Rock salt's cations are always quasi-random. The nearest checks against measurements follow, for r²SCAN+rVV10. The dopant's share past which rock salt is lower than wurtzite, against where it first appears in films: 33% off on 4 values (mark 25%). This missed our marks. It's 49% against 35 to 40% in AlScN, 37% against 58% in ZnMgO, and 19% against 30% in AlCrN."], "members": [{"member": "n = 0 (Ga48N48)", "r²SCAN+rVV10": 891.3, "r²SCAN": 947.1, "PBEsol": 860.5, "LDA": 880.6, "HSE06": 955.1, "RPA@r²SCAN": 882.7}, {"member": "n = 2 (Ga46Lu2N48)", "r²SCAN+rVV10": 818.7, "r²SCAN": 874.7, "PBEsol": 786.2, "LDA": 803.4, "HSE06": 883.7}, {"member": "n = 4 (Ga44Lu4N48)", "r²SCAN+rVV10": 747.1, "r²SCAN": 803.2, "PBEsol": 714.3, "LDA": 728.3, "HSE06": 813.2}, {"member": "n = 8 (Ga40Lu8N48)", "r²SCAN+rVV10": 633.8, "r²SCAN": 689.7, "PBEsol": 600.9, "LDA": 610.4, "HSE06": 701.6}, {"member": "n = 12 (Ga36Lu12N48)", "r²SCAN+rVV10": 522.9, "r²SCAN": 576.8, "PBEsol": 493.1, "LDA": 498.0, "HSE06": 590.4}, {"member": "n = 16 (Ga32Lu16N48)", "r²SCAN+rVV10": 411.5, "r²SCAN": 458.4, "PBEsol": 388.5, "LDA": 390.9, "HSE06": 468.6}, {"member": "n = 20 (Ga28Lu20N48)", "r²SCAN+rVV10": 299.7, "r²SCAN": 349.5, "PBEsol": 284.5, "LDA": 281.6, "HSE06": 358.3}, {"member": "n = 24 (Ga24Lu24N48)", "note": "Its own record lists a doubt. In r²SCAN, the rock salt phase distorted past our own limit of 0.40 Å rms.", "r²SCAN+rVV10": 222.7, "PBEsol": 207.8, "LDA": 203.9, "HSE06": 286.6}], "agreement": {"margin": 2.0, "all methods": {"on_each_member's_sign": {"agree": 8, "disagree": 0}, "on_each_pair's_order": {"agree": 28, "disagree": 0}}, "PBEsol against r²SCAN+rVV10": {"on_each_member's_sign": {"agree": 8, "disagree": 0}, "on_each_pair's_order": {"agree": 28, "disagree": 0}, "mean_difference": -26.5, "mean_absolute_difference_as_percent_of_the_mean_size": 4.7, "mean_absolute_difference_in_changes_between_members_as_percent_of_their_mean_size": 2.9}, "LDA against r²SCAN+rVV10": {"on_each_member's_sign": {"agree": 8, "disagree": 0}, "on_each_pair's_order": {"agree": 28, "disagree": 0}, "mean_difference": -18.8, "mean_absolute_difference_as_percent_of_the_mean_size": 3.3, "mean_absolute_difference_in_changes_between_members_as_percent_of_their_mean_size": 1.8}, "HSE06 against r²SCAN+rVV10": {"on_each_member's_sign": {"agree": 8, "disagree": 0}, "on_each_pair's_order": {"agree": 28, "disagree": 0}, "mean_difference": 63.7, "mean_absolute_difference_as_percent_of_the_mean_size": 11.2, "mean_absolute_difference_in_changes_between_members_as_percent_of_their_mean_size": 1.5}, "r²SCAN against r²SCAN+rVV10": {"on_each_member's_sign": {"agree": 7, "disagree": 0}, "on_each_pair's_order": {"agree": 21, "disagree": 0}, "mean_difference": 53.5, "mean_absolute_difference_as_percent_of_the_mean_size": 8.7, "mean_absolute_difference_in_changes_between_members_as_percent_of_their_mean_size": 1.5}}}, {"quantity": "the wurtzite phase's gap, in eV", "methods_and_checks": ["DFT, from structures that the learned potential PET-MAD proposed. Each semilocal functional has its own relaxations, and any other method is a single point on those of r²SCAN+rVV10. The gap counts a defect's level. The nearest checks against measurements follow. The HSE06 gap, against AlScN, AlBN, AlYN and ZnMgO films: 12% off on 13 values (mark 10%); the changes are 39% off; 7 of 8 go the right way. This missed our marks."], "members": [{"member": "n = 0 (Ga48N48)", "r²SCAN+rVV10": 2.37, "r²SCAN": 2.36, "PBEsol": 1.89, "LDA": 2.13, "HSE06": 3.26, "G₀W₀@r²SCAN": 3.6}, {"member": "n = 2 (Ga46Lu2N48)", "r²SCAN+rVV10": 2.41, "r²SCAN": 2.4, "PBEsol": 1.94, "LDA": 2.17, "HSE06": 3.29}, {"member": "n = 4 (Ga44Lu4N48)", "r²SCAN+rVV10": 2.41, "r²SCAN": 2.4, "PBEsol": 1.95, "LDA": 2.19, "HSE06": 3.27}, {"member": "n = 8 (Ga40Lu8N48)", "r²SCAN+rVV10": 2.42, "r²SCAN": 2.42, "PBEsol": 1.98, "LDA": 2.21, "HSE06": 3.26}, {"member": "n = 12 (Ga36Lu12N48)", "r²SCAN+rVV10": 2.42, "r²SCAN": 2.42, "PBEsol": 1.98, "LDA": 2.2, "HSE06": 3.23}, {"member": "n = 16 (Ga32Lu16N48)", "r²SCAN+rVV10": 2.42, "r²SCAN": 2.42, "PBEsol": 1.99, "LDA": 2.2, "HSE06": 3.22}, {"member": "n = 20 (Ga28Lu20N48)", "r²SCAN+rVV10": 2.4, "r²SCAN": 2.41, "PBEsol": 1.98, "LDA": 2.17, "HSE06": 3.2}, {"member": "n = 24 (Ga24Lu24N48)", "r²SCAN+rVV10": 2.4, "r²SCAN": 2.43, "PBEsol": 1.99, "LDA": 2.17, "HSE06": 3.19}], "agreement": {"margin": 0.03, "all methods": {"on_each_member's_sign": {"agree": 8, "disagree": 0}, "on_each_pair's_order": {"agree": 0, "disagree": 9, "too_close_to_tell": 19}}, "r²SCAN against r²SCAN+rVV10": {"on_each_member's_sign": {"agree": 8, "disagree": 0}, "on_each_pair's_order": {"agree": 5, "disagree": 0, "too_close_to_tell": 23}, "mean_difference": 0.00125, "mean_absolute_difference_as_percent_of_the_mean_size": 0.4, "mean_absolute_difference_in_changes_between_members_as_percent_of_their_mean_size": null}, "PBEsol against r²SCAN+rVV10": {"on_each_member's_sign": {"agree": 8, "disagree": 0}, "on_each_pair's_order": {"agree": 5, "disagree": 0, "too_close_to_tell": 23}, "mean_difference": -0.444, "mean_absolute_difference_as_percent_of_the_mean_size": 18.4, "mean_absolute_difference_in_changes_between_members_as_percent_of_their_mean_size": null}, "LDA against r²SCAN+rVV10": {"on_each_member's_sign": {"agree": 8, "disagree": 0}, "on_each_pair's_order": {"agree": 5, "disagree": 0, "too_close_to_tell": 23}, "mean_difference": -0.226, "mean_absolute_difference_as_percent_of_the_mean_size": 9.4, "mean_absolute_difference_in_changes_between_members_as_percent_of_their_mean_size": null}, "HSE06 against r²SCAN+rVV10": {"on_each_member's_sign": {"agree": 8, "disagree": 0}, "on_each_pair's_order": {"agree": 0, "disagree": 1, "too_close_to_tell": 27}, "mean_difference": 0.834, "mean_absolute_difference_as_percent_of_the_mean_size": 34.6, "mean_absolute_difference_in_changes_between_members_as_percent_of_their_mean_size": null}}}, {"quantity": "the barrier to uniform reversal by the layered hexagonal structure, in meV per formula unit", "methods_and_checks": ["DFT, from structures that the learned potential PET-MAD proposed. Each semilocal functional has its own relaxations, and any other method is a single point on those of r²SCAN+rVV10. A barrier is its top over the starting state, so it leaves out the larger climb from any lower structure on the way. Barriers have no measured values. The nearest checks against measurements follow, for r²SCAN+rVV10. The steepest slope of a uniform reversal's energy against its polarisation, in stress-free cells, against alloy films' coercive fields: 4.0 times as large on 9 values (mark 50%). This missed our marks. In clamped AlScN it's 6 times. Films switch by nuclei and moving walls. That slope's relative changes, against those of coercive fields: the changes are 39% off; 12 of 14 go the right way. This met our marks."], "members": [{"member": "n = 0 (Ga48N48)", "r²SCAN+rVV10": 490.2, "r²SCAN": 495.4, "PBEsol": 468.1, "LDA": 487.0, "HSE06": 489.7, "RPA@r²SCAN": 488.3}, {"member": "n = 2 (Ga46Lu2N48)", "r²SCAN+rVV10": 454.3, "r²SCAN": 460.6, "PBEsol": 432.1, "LDA": 448.7, "HSE06": 455.7}, {"member": "n = 4 (Ga44Lu4N48)", "r²SCAN+rVV10": 415.9, "r²SCAN": 422.9, "PBEsol": 393.9, "LDA": 408.4, "HSE06": 418.7}, {"member": "n = 8 (Ga40Lu8N48)", "r²SCAN+rVV10": 352.1, "r²SCAN": 360.3, "PBEsol": 329.8, "LDA": 340.5, "HSE06": 357.8}, {"member": "n = 12 (Ga36Lu12N48)", "r²SCAN+rVV10": 297.7, "r²SCAN": 306.8, "PBEsol": 275.9, "LDA": 283.4, "HSE06": 306.0}, {"member": "n = 16 (Ga32Lu16N48)", "r²SCAN+rVV10": 237.1, "r²SCAN": 247.0, "PBEsol": 217.5, "LDA": 221.9, "HSE06": 246.6}, {"member": "n = 20 (Ga28Lu20N48)", "r²SCAN+rVV10": 177.1, "r²SCAN": 186.6, "PBEsol": 161.5, "LDA": 163.9, "HSE06": 185.2}, {"member": "n = 24 (Ga24Lu24N48)", "r²SCAN+rVV10": 129.1, "r²SCAN": 138.6, "PBEsol": 115.6, "LDA": 115.4, "HSE06": 138.5}], "agreement": {"margin": 2.0, "all methods": {"on_each_member's_sign": {"agree": 8, "disagree": 0}, "on_each_pair's_order": {"agree": 28, "disagree": 0}}, "r²SCAN against r²SCAN+rVV10": {"on_each_member's_sign": {"agree": 8, "disagree": 0}, "on_each_pair's_order": {"agree": 28, "disagree": 0}, "mean_difference": 8.09, "mean_absolute_difference_as_percent_of_the_mean_size": 2.5, "mean_absolute_difference_in_changes_between_members_as_percent_of_their_mean_size": 1.3}, "PBEsol against r²SCAN+rVV10": {"on_each_member's_sign": {"agree": 8, "disagree": 0}, "on_each_pair's_order": {"agree": 28, "disagree": 0}, "mean_difference": -19.9, "mean_absolute_difference_as_percent_of_the_mean_size": 6.2, "mean_absolute_difference_in_changes_between_members_as_percent_of_their_mean_size": 2.3}, "LDA against r²SCAN+rVV10": {"on_each_member's_sign": {"agree": 8, "disagree": 0}, "on_each_pair's_order": {"agree": 28, "disagree": 0}, "mean_difference": -10.5, "mean_absolute_difference_as_percent_of_the_mean_size": 3.3, "mean_absolute_difference_in_changes_between_members_as_percent_of_their_mean_size": 3.3}, "HSE06 against r²SCAN+rVV10": {"on_each_member's_sign": {"agree": 8, "disagree": 0}, "on_each_pair's_order": {"agree": 28, "disagree": 0}, "mean_difference": 5.59, "mean_absolute_difference_as_percent_of_the_mean_size": 1.8, "mean_absolute_difference_in_changes_between_members_as_percent_of_their_mean_size": 2.9}}}, {"quantity": "the barrier on the lowest free path found, in meV per formula unit", "methods_and_checks": ["DFT, from structures that the learned potential PET-MAD proposed. Each semilocal functional has its own relaxations, and any other method is a single point on those of r²SCAN+rVV10. A barrier is its top over the starting state, so it leaves out the larger climb from any lower structure on the way. On a free path the rows of atoms needn't reverse in step, so its barrier depends on the cell's size. The main method is r²SCAN+rVV10. The other methods have only the saddle that is highest in the main one. Barriers have no measured values. The nearest checks against measurements follow, for r²SCAN+rVV10. The steepest slope of a uniform reversal's energy against its polarisation, in stress-free cells, against alloy films' coercive fields: 4.0 times as large on 9 values (mark 50%). This missed our marks. In clamped AlScN it's 6 times. Films switch by nuclei and moving walls. That slope's relative changes, against those of coercive fields: the changes are 39% off; 12 of 14 go the right way. This met our marks."], "members": [{"member": "n = 0 (Ga48N48)", "r²SCAN+rVV10": 126.2, "r²SCAN": 120.0, "PBEsol": 118.5, "LDA": 126.6, "HSE06": 116.4}, {"member": "n = 2 (Ga46Lu2N48)", "r²SCAN+rVV10": 114.9, "r²SCAN": 108.6, "PBEsol": 107.6, "LDA": 115.2, "HSE06": 104.8}, {"member": "n = 4 (Ga44Lu4N48)", "r²SCAN+rVV10": 105.4, "r²SCAN": 99.3, "PBEsol": 98.5, "LDA": 105.7, "HSE06": 95.0}, {"member": "n = 8 (Ga40Lu8N48)", "r²SCAN+rVV10": 99.6, "r²SCAN": 94.3, "PBEsol": 93.4, "LDA": 99.8, "HSE06": 89.8}, {"member": "n = 12 (Ga36Lu12N48)", "r²SCAN+rVV10": 88.6, "r²SCAN": 83.1, "PBEsol": 83.0, "LDA": 88.9, "HSE06": 77.5}, {"member": "n = 16 (Ga32Lu16N48)", "r²SCAN+rVV10": 71.9, "r²SCAN": 68.6, "PBEsol": 68.1, "LDA": 71.8, "HSE06": 62.9}, {"member": "n = 20 (Ga28Lu20N48)", "r²SCAN+rVV10": 68.1, "r²SCAN": 66.2, "PBEsol": 64.5, "LDA": 68.0, "HSE06": 62.8}, {"member": "n = 24 (Ga24Lu24N48)", "r²SCAN+rVV10": 57.0, "r²SCAN": 55.0, "PBEsol": 54.2, "LDA": 56.8, "HSE06": 51.9}], "agreement": {"margin": 2.0, "all methods": {"on_each_member's_sign": {"agree": 8, "disagree": 0}, "on_each_pair's_order": {"agree": 27, "disagree": 0, "too_close_to_tell": 1}}, "r²SCAN against r²SCAN+rVV10": {"on_each_member's_sign": {"agree": 8, "disagree": 0}, "on_each_pair's_order": {"agree": 28, "disagree": 0}, "mean_difference": -4.58, "mean_absolute_difference_as_percent_of_the_mean_size": 5.0, "mean_absolute_difference_in_changes_between_members_as_percent_of_their_mean_size": 7.3}, "PBEsol against r²SCAN+rVV10": {"on_each_member's_sign": {"agree": 8, "disagree": 0}, "on_each_pair's_order": {"agree": 28, "disagree": 0}, "mean_difference": -5.49, "mean_absolute_difference_as_percent_of_the_mean_size": 6.0, "mean_absolute_difference_in_changes_between_members_as_percent_of_their_mean_size": 7.6}, "LDA against r²SCAN+rVV10": {"on_each_member's_sign": {"agree": 8, "disagree": 0}, "on_each_pair's_order": {"agree": 28, "disagree": 0}, "mean_difference": 0.137, "mean_absolute_difference_as_percent_of_the_mean_size": 0.3, "mean_absolute_difference_in_changes_between_members_as_percent_of_their_mean_size": 0.9}, "HSE06 against r²SCAN+rVV10": {"on_each_member's_sign": {"agree": 8, "disagree": 0}, "on_each_pair's_order": {"agree": 27, "disagree": 0, "too_close_to_tell": 1}, "mean_difference": -8.83, "mean_absolute_difference_as_percent_of_the_mean_size": 9.6, "mean_absolute_difference_in_changes_between_members_as_percent_of_their_mean_size": 8.5}}}, {"quantity": "the polarisation that reverses by the layered hexagonal structure, in μC/cm²", "methods_and_checks": ["DFT, from structures that the learned potential PET-MAD proposed. Each semilocal functional has its own relaxations, and any other method is a single point on those of r²SCAN+rVV10. The nearest checks against measurements follow, for r²SCAN+rVV10. The polarisation, against the remanent one of AlScN, AlBN, AlYN, AlGdN, GaScN and ZnMgO films: 7% off on 15 values (mark 10%); the changes are 37% off; 6 of 6 go the right way. This met our marks."], "members": [{"member": "n = 0 (Ga48N48)", "r²SCAN+rVV10": 134.2, "r²SCAN": 133.5, "PBEsol": 133.7, "LDA": 136.6}, {"member": "n = 2 (Ga46Lu2N48)", "r²SCAN+rVV10": 131.8, "r²SCAN": 131.1, "PBEsol": 131.4, "LDA": 134.2}, {"member": "n = 4 (Ga44Lu4N48)", "r²SCAN+rVV10": 128.7, "r²SCAN": 128.2, "PBEsol": 128.5, "LDA": 131.2}, {"member": "n = 8 (Ga40Lu8N48)", "r²SCAN+rVV10": 123.2, "r²SCAN": 122.7, "PBEsol": 123.1, "LDA": 125.6}, {"member": "n = 12 (Ga36Lu12N48)", "r²SCAN+rVV10": 117.2, "r²SCAN": 116.9, "PBEsol": 117.3, "LDA": 119.6}, {"member": "n = 16 (Ga32Lu16N48)", "r²SCAN+rVV10": 111.4, "r²SCAN": 111.3, "PBEsol": 111.7, "LDA": 113.8}, {"member": "n = 20 (Ga28Lu20N48)", "r²SCAN+rVV10": 106.1, "r²SCAN": 106.4, "PBEsol": 106.6, "LDA": 108.4}, {"member": "n = 24 (Ga24Lu24N48)", "r²SCAN+rVV10": 95.0, "r²SCAN": 96.2, "PBEsol": 96.2, "LDA": 97.1}], "agreement": {"margin": 0.3, "all methods": {"on_each_member's_sign": {"agree": 8, "disagree": 0}, "on_each_pair's_order": {"agree": 28, "disagree": 0}}, "r²SCAN against r²SCAN+rVV10": {"on_each_member's_sign": {"agree": 8, "disagree": 0}, "on_each_pair's_order": {"agree": 28, "disagree": 0}, "mean_difference": -0.162, "mean_absolute_difference_as_percent_of_the_mean_size": 0.5, "mean_absolute_difference_in_changes_between_members_as_percent_of_their_mean_size": 4.3}, "PBEsol against r²SCAN+rVV10": {"on_each_member's_sign": {"agree": 8, "disagree": 0}, "on_each_pair's_order": {"agree": 28, "disagree": 0}, "mean_difference": 0.112, "mean_absolute_difference_as_percent_of_the_mean_size": 0.3, "mean_absolute_difference_in_changes_between_members_as_percent_of_their_mean_size": 3.9}, "LDA against r²SCAN+rVV10": {"on_each_member's_sign": {"agree": 8, "disagree": 0}, "on_each_pair's_order": {"agree": 28, "disagree": 0}, "mean_difference": 2.36, "mean_absolute_difference_as_percent_of_the_mean_size": 2.0, "mean_absolute_difference_in_changes_between_members_as_percent_of_their_mean_size": 0.7}}}]}